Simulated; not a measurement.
{"formula": "TaFeSi2", "space_group": "Immm", "property": "altermagnetism and spin splitting", "method": {"name": "r²SCAN", "program": "The DFT code and BoltzTraP2 26.3.1", "known_error": "Its classing of a given order agreed with a second analysis for all 137 antiferromagnets in our tests, and r²SCAN overstated the largest splitting by 40% in the one metal that we set against photoemission (Yang et al., arXiv:2405.12575)."}, "notes": ["The remaining notes are on the crystal's structure and ground state.", "r²SCAN puts the magnetic metals Cr, Fe and Co too low in energy beside many of their compounds, so one that has been made can seem unstable, most of all where that element is among its competing phases.", "r²SCAN can give a metal moments that are too large, or that the real one lacks, and can choose the wrong order."], "values": {"is_altermagnet": true, "largest_spin_moment_within_a_sphere_μB": 1.18, "wave_type": "d", "mean_splitting_in_the_top_1_eV_of_filled_states_eV": 0.04, "mean_splitting_in_the_bottom_1_eV_of_empty_states_eV": 0.056, "largest_splitting_in_those_filled_states_eV": 0.262, "largest_spin_polarisation_of_a_current_percent": null, "is_clearly_below_other_sorts_of_order": false, "best_other_order_less_best_altermagnet_meV_per_magnetic_atom": -0.5}, "structure": {"cell": {"a": 5.032, "b": 7.529, "c": 16.38}, "sites": [["Ta", "4i", 0, 0, 0.1414], ["Ta", "8l", 0, 0.2616, 0.4063], ["Fe", "4g", 0, 0.2508, 0], ["Fe", "8k", 0.25, 0.25, 0.25], ["Si", "4e", 0.2595, 0, 0], ["Si", "4f", 0.2595, 0.5, 0], ["Si", "4i", 0, 0, 0.2995], ["Si", "4j", 0.5, 0, 0.2131], ["Si", "8l", 0, 0.3461, 0.1365]], "relaxed_in": "r²SCAN", "starting_structure": "a calculated one from the Open Quantum Materials Database"}, "ground_state": {"method": "r²SCAN", "program": "dft", "energy_above_hull_meV_per_atom": 25, "magnetic_order": "antiferromagnetic"}, "notes_on_the_results": {"notes": ["In the calculated order, spins are opposed in all of the Fe2–Fe2 pairs at 2.52 Å. An element's sites are numbered as they come in the structure. The real crystal's pattern can be another.", "It is an altermagnet, of d-wave type. No translation or inversion takes one spin's atoms to the other's, but a twofold rotation does. So the two spins' bands are split, with a sign that changes across two surfaces through Γ. Of the orders that were searched, the best that isn't an altermagnet lies within 4 meV per magnetic atom of it, which is too close to rank. The two oppose about the same shares of the near pairs of spins, so a list of orders by those shares may show them as one. An order that alternates from cell to cell is no altermagnet. For each of the 4 distinct ways to double the cell, the one that is most like this order was also run, with no atom moved from this order's own relaxed structure. The lowest of those, which alternates across the (001) planes, lies within 4 meV per magnetic atom of it, which is too close to rank. The energy that is given for the best other order counts the lowest of the doubled cells too.", "The splittings leave out spin–orbit coupling, and are between each band and the same band of the other spin at its k-point. A mean splitting is over a mesh of 251 k-points that is skewed to keep off the planes where symmetry allows no splitting. The largest splitting found in the top 1 eV of the filled states is 0.26 eV, between −0.02 and +0.24 eV from the Fermi level, at a point near k = (0.25, 0.3, 1). Bands are paired in order of energy, which understates a splitting where they cross. By BoltzTraP2, at 300 K and with one relaxation time for both spins, a current is polarised by 0% at most, which is less than the k-mesh resolves. Here k is in the reciprocal axes of the conventional cell."]}, "run_times": {"this_property": ["r²SCAN single point with band energies (24 atoms, 320 k-points, bands at 125 k-points, spin-polarised): 99 s on 16 vCPUs (AMD EPYC).", "BoltzTraP2, band interpolation and Boltzmann transport for one spin (24 atoms, 11 bands, 253 irreducible k-points): 2 s on 16 vCPUs (AMD EPYC).", "r²SCAN single point, 8 runs (spin-polarised): from 40 s (24 atoms, 128 k-points) to 2.9 min (48 atoms, 64 k-points) on 16 vCPUs (AMD EPYC), summing to 13 min.", "Together these used 4.0 vCPU-hours."]}}